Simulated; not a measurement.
{"material": "amorphous SiO₂/largely crystalline HfO₂ with an oxide layer of 50% Tb and 50% Ti", "family": "dipole layers between amorphous silica and largely crystalline hafnia", "design": {"dopant": "Tb", "codopant": "Ti", "share": 50}, "added_cations_1e14_per_cm2": {"Tb": 3.63, "Ti": 3.63}, "method": "Learned potentials made this structure. NEP89 quenched the two films, and PET-MAD relaxed them, and then, with every mass set to 25 u, melted the middle of the stack at 5000 K, held it at 3200 K for 4.5 ps, cooled it to 1400 K in 9 ps and then to 100 K, and relaxed it. r²SCAN in our DFT code at 500 eV (PAW, Γ point, dipole correction) then relaxed it for up to 12 steps, towards 0.12 eV/Å. Atoms tagged 0 stayed where the potentials put them, and those tagged 2 moved as one body. The undoped stacks' and crystalline oxides' values were calculated beforehand in our DFT code, with the same PAW files. A threshold shift is the vacuum step of a blank, which is the same stack with a layer of HfO₂, less this stack's. The learned potential is poor for open 4f shells, so it melted Y in place of Tb, and only the DFT relaxation tells the two apart. There Tb is trivalent, with its 4f electrons held in the core, so their levels are left out of the gap.", "check_against_measurements": "This method missed its check: for six elements, differences between mean shifts were 0.32 V off, where 0.25 was allowed and predicting no change gives 0.44. That supports a large change's direction, and not its size. The other quantities are unchecked. No measured shift was compared for Tb. Measured with Ti alone, in other stacks: about +0.25 V for 1 nm of its oxide (Maeng et al., Applied Physics Letters 96, 082905, 2010).", "limits": "There is no silicon channel, gate metal or fixed charge, and the layer was put at the interface by hand. The potentials have no explicit long-range electrostatics. PET-MAD's energies favour large dipoles more than r²SCAN's do, so it probably exaggerates differences between layers. The slab's free faces can set its gap. The melt's height is fixed by an assumed volume for each oxide, which the added thickness mostly repeats.", "note": "This is one small glass. Its step scatters from glass to glass by 0.6 to 1.2 V, depending on the layer, so only the mean of many is a prediction. A state's shares are as our DFT code divides it among the atoms, and another division would give other shares.", "caution": "Some of these results are doubtful; see the notes after them.", "zero_of_the_shifts": "The blank only adds HfO₂ to HfO₂, which should shift nothing, yet its vacuum step lies 0.26 ± 0.05 V from that of the stack with no layer, for an unknown cause. So the zero of these shifts is unsure by about that much, and those from the blank were mostly more negative than the measured ones. This layer's mean shift is negative from the blank and positive from the stack with no layer, so the calculation doesn't show which way it moves a threshold.", "threshold_shift_of_all_cells_V": {"mean": -0.234, "standard_error": 0.068, "cells": 128, "mean_from_the_stack_with_no_layer": 0.031}, "r2SCAN": {"vacuum_step_hafnia_less_silica_eV": -1.974, "slab_gap_eV": 3.712, "highest_filled_state_shares": {"O": 0.95, "Si": 0.04, "Hf": 0.0, "Tb": 0.01, "Ti": 0.0}, "lowest_empty_state_shares": {"O": 0.2, "Si": 0.0, "Hf": 0.03, "Tb": 0.0, "Ti": 0.76}, "threshold_shift_V": 0.116, "largest_force_left_eV_per_angstrom": 0.098, "dopants": {"Tb": {"effective_coordination_number": 5.48, "oxygen_bond_angstrom": 2.27, "share_of_its_oxygens_on_Si": 0.5, "share_of_its_oxygens_on_Hf": 0.45}, "Ti": {"effective_coordination_number": 3.75, "oxygen_bond_angstrom": 1.816, "share_of_its_oxygens_on_Si": 0.23, "share_of_its_oxygens_on_Hf": 0.46}}, "Si_O_Si_bridges": 42, "oxygens_on_one_Si": 12, "O_O_bonds": 0}, "structure_from_the_learned_potentials": {"cell_angstrom": [10.5, 10.5, 29.0], "elements": "O O Si O Si O O O O O Si Si O O O O O O O Si O O Si O O O O O Si O O O O Si O Si O Si O O Si O O O Si O O O Si O Si Si Si Si Si O O O O O O O O O Si Si Si Si O Si O Si Hf O O O Hf Hf O O O O O O Hf Hf O O O O O O O O O O O O O O O Hf Hf O O Hf Hf O O Hf Hf O O O Hf O O Hf Hf Hf O Hf O O O O O Hf O O Hf Hf O Hf O O O O Hf Hf O O Hf Hf Tb Tb O O O Ti Ti Ti O O O O O O O Tb O O O O Ti Tb", "tags": "0001001101111000001110110011010100000101011001001011111111001111100000001122122121212221211112212222221121111222212211221121211222112111121211121111111111111111111111", "positions_angstrom": [[3.497, 2.172, 6.186], [4.709, 10.22, 8.513], [0.591, 2.062, 8.548], [7.371, 2.529, 9.046], [2.102, 1.363, 6.196], [1.678, 7.81, 5.088], [0.889, 2.158, 10.115], [3.232, 3.492, 10.795], [9.574, 1.588, 8.204], [8.654, 0.712, 10.502], [7.04, 3.984, 9.588], [9.48, 5.154, 11.334], [5.87, 3.954, 10.697], [1.025, 2.388, 5.53], [9.637, 4.157, 6.279], [4.038, 8.484, 5.74], [7.383, 0.137, 8.155], [5.687, 0.768, 6.346], [4.661, 8.269, 10.664], [4.419, 4.52, 11.156], [10.043, 6.362, 10.41], [10.448, 8.305, 8.821], [4.556, 0.999, 9.505], [8.369, 4.42, 10.405], [1.365, 6.654, 7.468], [8.922, 6.267, 7.899], [8.066, 7.92, 9.876], [2.305, 7.764, 9.74], [2.509, 8.99, 5.846], [9.197, 9.804, 12.639], [2.26, 10.498, 5.321], [3.133, 1.001, 10.28], [4.19, 7.248, 8.117], [8.236, 1.189, 9.023], [9.948, 6.637, 5.553], [6.011, 10.142, 7.487], [7.526, 5.428, 5.859], [3.845, 7.28, 9.694], [5.747, 3.474, 6.261], [6.399, 6.819, 12.111], [4.978, 2.168, 6.8], [8.768, 5.808, 12.639], [0.168, 4.199, 11.854], [4.911, 2.234, 8.443], [9.001, 5.64, 6.408], [4.644, 7.0, 16.233], [5.216, 6.1, 6.221], [1.629, 1.094, 7.744], [0.375, 2.967, 12.899], [0.963, 3.523, 7.908], [5.241, 7.951, 12.151], [9.298, 7.212, 9.172], [5.909, 0.416, 12.262], [2.283, 2.211, 10.951], [6.127, 7.748, 16.015], [4.029, 5.812, 10.293], [4.608, 4.776, 12.73], [1.773, 2.207, 12.496], [6.573, 4.87, 8.314], [2.074, 9.091, 7.399], [7.264, 1.175, 12.682], [5.6, 0.887, 10.742], [9.66, 1.943, 12.714], [4.77, 0.676, 13.373], [8.754, 0.745, 12.14], [6.244, 4.941, 6.706], [4.938, 7.596, 6.748], [1.471, 7.997, 8.394], [6.199, 8.6, 7.021], [1.042, 6.544, 5.87], [1.518, 5.007, 5.586], [0.704, 3.779, 6.305], [9.796, 9.019, 19.757], [0.473, 8.929, 15.936], [6.308, 6.552, 22.097], [9.808, 4.029, 21.907], [6.239, 3.822, 19.792], [8.058, 5.437, 22.389], [8.054, 9.316, 23.843], [8.101, 10.389, 20.142], [6.308, 4.028, 21.905], [7.959, 5.21, 20.315], [2.808, 6.552, 22.098], [9.716, 7.567, 18.203], [4.558, 5.438, 22.389], [1.056, 0.189, 22.375], [8.061, 6.877, 23.909], [7.924, 2.719, 19.882], [9.807, 1.309, 22.089], [3.11, 9.56, 15.304], [1.941, 6.803, 15.152], [6.587, 7.7, 17.644], [4.509, 5.234, 20.228], [4.555, 9.317, 23.847], [4.558, 6.876, 23.912], [9.536, 5.084, 18.376], [6.305, 9.28, 21.893], [4.556, 4.063, 23.858], [9.808, 6.555, 22.087], [4.556, 1.621, 23.904], [9.808, 9.283, 21.891], [6.309, 8.027, 23.479], [4.662, 6.432, 18.252], [4.532, 10.365, 20.283], [2.808, 9.278, 21.893], [8.037, 6.408, 18.656], [9.734, 3.67, 19.8], [1.153, 2.691, 20.099], [8.608, 0.631, 16.108], [1.057, 5.437, 22.388], [9.808, 8.025, 23.474], [1.058, 4.063, 23.86], [1.057, 1.621, 23.906], [5.578, 4.434, 15.255], [2.808, 8.026, 23.48], [2.807, 1.304, 22.087], [7.95, 7.892, 19.994], [4.488, 1.084, 18.61], [9.808, 2.771, 23.487], [6.307, 2.77, 23.485], [4.544, 2.584, 20.089], [1.14, 1.267, 18.66], [8.056, 4.063, 23.861], [9.915, 2.332, 18.324], [2.806, 4.028, 21.904], [2.529, 7.431, 17.917], [10.084, 10.287, 18.146], [4.556, 0.188, 22.373], [1.053, 6.876, 23.909], [6.307, 1.304, 22.091], [4.628, 3.384, 16.544], [2.911, 3.81, 19.753], [8.057, 1.621, 23.907], [2.735, 8.934, 19.775], [1.041, 10.401, 20.247], [6.35, 5.255, 18.285], [1.019, 7.868, 19.942], [1.056, 9.316, 23.846], [0.792, 6.284, 18.425], [8.057, 0.191, 22.374], [1.195, 5.203, 20.07], [5.891, 9.28, 15.543], [6.321, 9.145, 19.79], [2.807, 2.77, 23.483], [6.807, 5.269, 13.572], [3.693, 5.806, 14.454], [0.987, 1.466, 16.438], [5.969, 2.608, 18.018], [4.592, 7.928, 19.614], [1.316, 3.345, 15.99], [4.596, 10.469, 15.079], [10.227, 0.072, 16.279], [1.146, 4.705, 17.113], [3.735, 4.696, 17.9], [2.849, 2.396, 18.173], [6.233, 9.294, 12.334], [4.215, 7.61, 13.306], [4.551, 1.317, 16.329], [2.794, 10.303, 18.32], [8.289, 7.992, 11.971], [7.04, 6.906, 15.008], [6.138, 10.416, 18.289], [0.375, 3.507, 14.426], [2.981, 3.663, 15.364], [2.129, 8.229, 16.093], [7.966, 1.223, 18.197]]}, "structure_after_r2SCAN": {"cell_angstrom": [10.5, 10.5, 29.0], "elements": "O O Si O Si O O O O O Si Si O O O O O O O Si O O Si O O O O O Si O O O O Si O Si O Si O O Si O O O Si O O O Si O Si Si Si Si Si O O O O O O O O O Si Si Si Si O Si O Si Hf O O O Hf Hf O O O O O O Hf Hf O O O O O O O O O O O O O O O Hf Hf O O Hf Hf O O Hf Hf O O O Hf O O Hf Hf Hf O Hf O O O O O Hf O O Hf Hf O Hf O O O O Hf Hf O O Hf Hf Tb Tb O O O Ti Ti Ti O O O O O O O Tb O O O O Ti Tb", "tags": "0001001101111000001110110011010100000101011001001011111111001111100000001122122121212221211112212222221121111222212211221121211222112111121211121111111111111111111111", "positions_angstrom": [[3.497, 2.172, 6.186], [4.709, 10.22, 8.513], [0.591, 2.062, 8.548], [7.378, 2.53, 9.081], [2.102, 1.363, 6.196], [1.678, 7.81, 5.088], [0.897, 2.146, 10.113], [3.245, 3.473, 10.752], [9.574, 1.588, 8.204], [8.626, 0.65, 10.492], [7.042, 3.992, 9.587], [9.422, 5.194, 11.348], [5.88, 3.995, 10.706], [1.025, 2.388, 5.53], [9.637, 4.157, 6.279], [4.038, 8.484, 5.74], [7.383, 0.137, 8.155], [5.687, 0.768, 6.346], [4.666, 8.294, 10.618], [4.403, 4.534, 11.101], [9.89, 6.507, 10.502], [10.448, 8.305, 8.821], [4.553, 1.001, 9.492], [8.38, 4.457, 10.364], [1.365, 6.654, 7.468], [8.922, 6.267, 7.899], [8.011, 8.036, 9.79], [2.295, 7.77, 9.746], [2.509, 8.99, 5.846], [9.153, 9.859, 12.704], [2.26, 10.498, 5.321], [3.141, 0.98, 10.299], [4.19, 7.248, 8.117], [8.236, 1.189, 9.023], [9.948, 6.637, 5.553], [6.011, 10.142, 7.487], [7.526, 5.428, 5.859], [3.837, 7.294, 9.678], [5.747, 3.474, 6.261], [6.414, 6.912, 12.082], [4.978, 2.168, 6.8], [8.694, 5.765, 12.676], [0.182, 4.276, 11.767], [4.911, 2.234, 8.443], [9.001, 5.64, 6.408], [4.257, 7.115, 16.063], [5.216, 6.1, 6.221], [1.629, 1.094, 7.744], [0.328, 3.019, 12.797], [0.963, 3.523, 7.908], [5.254, 8.039, 12.104], [9.24, 7.274, 9.138], [5.886, 0.486, 12.222], [2.291, 2.201, 10.943], [5.734, 7.872, 15.918], [4.0, 5.812, 10.237], [4.533, 4.856, 12.664], [1.751, 2.265, 12.484], [6.573, 4.87, 8.314], [2.074, 9.091, 7.399], [7.234, 1.243, 12.665], [5.628, 0.936, 10.694], [9.633, 1.992, 12.581], [4.66, 0.771, 13.231], [8.71, 0.768, 12.122], [6.244, 4.941, 6.706], [4.938, 7.596, 6.748], [1.471, 7.997, 8.394], [6.199, 8.6, 7.021], [1.042, 6.544, 5.87], [1.518, 5.007, 5.586], [0.704, 3.779, 6.305], [9.298, 9.144, 19.502], [0.052, 8.998, 15.715], [5.805, 6.669, 21.839], [9.305, 4.146, 21.65], [5.771, 3.925, 19.548], [7.554, 5.554, 22.132], [7.55, 9.433, 23.585], [7.608, 10.5, 19.868], [5.805, 4.144, 21.648], [7.49, 5.313, 20.063], [2.304, 6.668, 21.841], [9.218, 7.71, 17.964], [4.054, 5.554, 22.131], [0.553, 0.306, 22.117], [7.558, 6.994, 23.652], [7.46, 2.835, 19.636], [9.304, 1.425, 21.831], [2.744, 9.671, 15.042], [1.605, 6.967, 14.816], [6.071, 7.886, 17.583], [4.005, 5.359, 19.987], [4.052, 9.434, 23.589], [4.054, 6.993, 23.654], [9.068, 5.22, 18.121], [5.801, 9.397, 21.636], [4.052, 4.18, 23.6], [9.304, 6.671, 21.83], [4.052, 1.738, 23.646], [9.304, 9.4, 21.634], [5.805, 8.143, 23.222], [4.166, 6.544, 18.083], [4.033, 10.486, 20.028], [2.304, 9.394, 21.635], [7.563, 6.532, 18.439], [9.267, 3.795, 19.537], [0.678, 2.794, 19.836], [8.147, 0.738, 15.824], [0.553, 5.554, 22.13], [9.304, 8.142, 23.216], [0.555, 4.18, 23.602], [0.554, 1.737, 23.648], [5.284, 4.568, 15.171], [2.304, 8.143, 23.222], [2.303, 1.421, 21.83], [7.483, 7.998, 19.802], [3.993, 1.185, 18.357], [9.304, 2.887, 23.229], [5.804, 2.886, 23.228], [4.025, 2.707, 19.812], [0.637, 1.364, 18.395], [7.553, 4.18, 23.604], [9.448, 2.48, 18.055], [2.302, 4.144, 21.646], [2.073, 7.542, 17.669], [9.585, 10.406, 17.869], [4.052, 0.305, 22.116], [0.549, 6.993, 23.652], [5.804, 1.421, 21.833], [4.269, 3.499, 16.353], [2.407, 3.927, 19.478], [7.554, 1.738, 23.65], [2.243, 9.052, 19.533], [0.527, 10.516, 19.99], [5.877, 5.384, 18.071], [0.528, 7.986, 19.693], [0.552, 9.432, 23.588], [0.305, 6.434, 18.183], [7.554, 0.308, 22.116], [0.7, 5.327, 19.818], [5.544, 9.393, 15.415], [5.834, 9.237, 19.526], [2.304, 2.887, 23.226], [6.661, 5.376, 13.591], [3.412, 5.917, 14.266], [0.527, 1.517, 16.197], [5.539, 2.701, 17.822], [4.074, 8.042, 19.438], [1.035, 3.421, 15.891], [4.259, 10.563, 14.892], [9.762, 0.156, 15.98], [0.764, 4.835, 16.932], [3.315, 4.787, 17.676], [2.324, 2.526, 17.856], [6.226, 9.376, 12.302], [4.205, 7.7, 13.24], [4.14, 1.423, 16.115], [2.307, 10.42, 18.074], [8.354, 8.011, 11.9], [6.784, 6.994, 15.094], [5.636, 10.533, 18.052], [0.17, 3.585, 14.303], [2.658, 3.797, 15.172], [1.725, 8.352, 15.824], [7.503, 1.322, 17.935]]}, "notes_on_the_results": {"known_limit": "Where our DFT code holds a lanthanide's 4f shell in the core, it uses pslibrary's PAW files with an added f projector. That projector was set by agreement with VASP, so a repeat in VASP isn't wholly independent. "}, "run_times": ["melt and quench of 2 cells with the learned potential PET-MAD, 64 runs (166 atoms): 2,041 to 7,983 s each on 4 vCPUs (AMD EPYC, Intel Xeon).", "r²SCAN relaxation in our DFT code, 128 runs (166 atoms): 125 to 1,268 s each on 16 vCPUs (AMD EPYC, Intel Xeon).", "HSE06 single point in our DFT code, 4 runs (166 atoms): 578 to 921 s each on 16 vCPUs (AMD EPYC, Intel Xeon)."]}